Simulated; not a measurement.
{"formula": "Ta2Se3", "space_group": "P2_1/m", "property": "shifts of the vibrations at Γ with pressure", "method": {"name": "harmonic modes at Γ, from force constants by perturbation theory in r²SCAN, in cells with 2% less and more volume, with the shape and atoms relaxed", "program": "The DFT code, with our own scripts for the modes and their slopes", "known_error": "In our only test on a metal, Sb, the slope was nearly twice the measured one, while in 14 insulators without moments, half of 62 measured slopes, all under 10 cm⁻¹ per GPa, were met within 0.4."}, "notes": ["A Grüneisen parameter is −d ln ν/d ln V, and a slope is that times the frequency over the bulk modulus, both at zero pressure and 0 K.", "In our tests, two codes' Grüneisen parameters differed by up to 0.15 for lines above 170 cm⁻¹, and mostly by up to 0.4 for those from 90 to 150, and none under 90 was compared. For a line near 90 cm⁻¹ that pressure softens fast, they were −5.9 and −4.4.", "In our tests on 20 non-magnetic metals in r²SCAN, 1.5 times the k-points along each axis changed the highest line's Grüneisen parameter by 3% or less in 18, and by 10 and 14% in the other two.", "The cell's angles change too, so the axes' changes needn't add up to the volume's.", "The k-points can move a metal's low modes far: in our tests a denser mesh raised one by half in one metal, and made a large imaginary one real in another.", "Wavevectors q are in the reciprocal axes of the conventional cell.", "The values leave out spin–orbit coupling.", "The remaining notes are on the crystal's structure and ground state.", "A real form can lie above another if it is made at high pressure or temperature. DFT can also misrank two forms, as r²SCAN puts rutile above anatase, and hcp Co above bcc."], "caution": "Some of these results are doubtful; see the notes after them.", "values": {"highest_mode_slope_cm-1_per_GPa": 3.1, "highest_mode_gruneisen_parameter": 0.71, "least_gruneisen_parameter_of_modes_from_50_cm-1": 0.35, "modes": [{"frequency_cm-1": 70, "symmetry": "Bu", "allowed_in": "infrared", "gruneisen_parameter": 3.5, "slope_cm-1_per_GPa": 3.8, "kinetic_energy_and_motion": "Ta 71%, Se 29%"}, {"frequency_cm-1": 72, "symmetry": "Bg", "allowed_in": "Raman", "gruneisen_parameter": 3.4, "slope_cm-1_per_GPa": 3.7, "kinetic_energy_and_motion": "Ta 70%, Se 30%"}, {"frequency_cm-1": 76, "symmetry": "Au", "allowed_in": "infrared", "gruneisen_parameter": 0.8, "slope_cm-1_per_GPa": 0.9, "kinetic_energy_and_motion": "Ta 71%, Se 29%"}, {"frequency_cm-1": 82, "symmetry": "Ag", "allowed_in": "Raman", "gruneisen_parameter": 2.5, "slope_cm-1_per_GPa": 3.1, "kinetic_energy_and_motion": "Se 53%, Ta 47%"}, {"frequency_cm-1": 94, "symmetry": "Bg", "allowed_in": "Raman", "gruneisen_parameter": 1.5, "slope_cm-1_per_GPa": 2.2, "kinetic_energy_and_motion": "Ta 74%, Se 26%"}, {"frequency_cm-1": 98, "symmetry": "Bu", "allowed_in": "infrared", "gruneisen_parameter": 1.3, "slope_cm-1_per_GPa": 2.0, "kinetic_energy_and_motion": "Ta 72%, Se 28%"}, {"frequency_cm-1": 103, "symmetry": "Ag", "allowed_in": "Raman", "gruneisen_parameter": 1.0, "slope_cm-1_per_GPa": 1.6, "kinetic_energy_and_motion": "Ta 57%, Se 43%"}, {"frequency_cm-1": 107, "symmetry": "Ag", "allowed_in": "Raman", "gruneisen_parameter": 2.1, "slope_cm-1_per_GPa": 3.5, "kinetic_energy_and_motion": "Ta 70%, Se 30%"}, {"frequency_cm-1": 127, "symmetry": "Ag", "allowed_in": "Raman", "gruneisen_parameter": 1.2, "slope_cm-1_per_GPa": 2.4, "kinetic_energy_and_motion": "Ta 57%, Se 43%"}, {"frequency_cm-1": 155, "symmetry": "Au", "allowed_in": "infrared", "gruneisen_parameter": 0.9, "slope_cm-1_per_GPa": 2.1, "kinetic_energy_and_motion": "Se 90%; stretches Ta–Se"}, {"frequency_cm-1": 155, "symmetry": "Bg", "allowed_in": "Raman", "gruneisen_parameter": 1.2, "slope_cm-1_per_GPa": 2.9, "kinetic_energy_and_motion": "Se 91%; stretches Ta–Se"}, {"frequency_cm-1": 158, "symmetry": "Bu", "allowed_in": "infrared", "gruneisen_parameter": 1.3, "slope_cm-1_per_GPa": 3.2, "kinetic_energy_and_motion": "Se 87%; stretches Ta–Se"}, {"frequency_cm-1": 174, "symmetry": "Ag", "allowed_in": "Raman", "gruneisen_parameter": 1.2, "slope_cm-1_per_GPa": 3.2, "kinetic_energy_and_motion": "Se 93%; stretches Ta–Se"}, {"frequency_cm-1": 177, "symmetry": "Bg", "allowed_in": "Raman", "gruneisen_parameter": 0.66, "slope_cm-1_per_GPa": 1.8, "kinetic_energy_and_motion": "Se 81%, Ta 19%"}, {"frequency_cm-1": 177, "symmetry": "Bu", "allowed_in": "infrared", "gruneisen_parameter": 0.79, "slope_cm-1_per_GPa": 2.1, "kinetic_energy_and_motion": "Se 66%, Ta 34%; stretches Ta–Se"}, {"frequency_cm-1": 184, "symmetry": "Au", "allowed_in": "infrared", "gruneisen_parameter": 0.64, "slope_cm-1_per_GPa": 1.8, "kinetic_energy_and_motion": "Se 73%, Ta 27%"}, {"frequency_cm-1": 191, "symmetry": "Bu", "allowed_in": "infrared", "gruneisen_parameter": 0.75, "slope_cm-1_per_GPa": 2.2, "kinetic_energy_and_motion": "Se 92%"}, {"frequency_cm-1": 191, "symmetry": "Bg", "allowed_in": "Raman", "gruneisen_parameter": 0.35, "slope_cm-1_per_GPa": 1.0, "kinetic_energy_and_motion": "Se 73%, Ta 27%; stretches Ta–Se"}, {"frequency_cm-1": 192, "symmetry": "Ag", "allowed_in": "Raman", "gruneisen_parameter": 0.57, "slope_cm-1_per_GPa": 1.7, "kinetic_energy_and_motion": "Se 77%, Ta 23%"}, {"frequency_cm-1": 195, "symmetry": "Bu", "allowed_in": "infrared", "gruneisen_parameter": 0.76, "slope_cm-1_per_GPa": 2.3, "kinetic_energy_and_motion": "Se 80%, Ta 20%"}, {"frequency_cm-1": 199, "symmetry": "Au", "allowed_in": "infrared", "gruneisen_parameter": 0.35, "slope_cm-1_per_GPa": 1.1, "kinetic_energy_and_motion": "Se 68%, Ta 32%; stretches Ta–Se"}, {"frequency_cm-1": 205, "symmetry": "Ag", "allowed_in": "Raman", "gruneisen_parameter": 0.67, "slope_cm-1_per_GPa": 2.1, "kinetic_energy_and_motion": "Ta 53%, Se 47%; stretches Ta–Se"}, {"frequency_cm-1": 217, "symmetry": "Ag", "allowed_in": "Raman", "gruneisen_parameter": 0.84, "slope_cm-1_per_GPa": 2.8, "kinetic_energy_and_motion": "Se 50%, Ta 50%; stretches Ta–Se"}, {"frequency_cm-1": 246, "symmetry": "Ag", "allowed_in": "Raman", "gruneisen_parameter": 0.62, "slope_cm-1_per_GPa": 2.4, "kinetic_energy_and_motion": "Se 82%, Ta 18%; stretches Ta–Se"}, {"frequency_cm-1": 262, "symmetry": "Ag", "allowed_in": "Raman", "gruneisen_parameter": 0.92, "slope_cm-1_per_GPa": 3.7, "kinetic_energy_and_motion": "Se 83%, Ta 17%; stretches Ta–Se"}, {"frequency_cm-1": 276, "symmetry": "Bu", "allowed_in": "infrared", "gruneisen_parameter": 0.58, "slope_cm-1_per_GPa": 2.5, "kinetic_energy_and_motion": "Se 71%, Ta 29%; stretches Ta–Se"}, {"frequency_cm-1": 282, "symmetry": "Bu", "allowed_in": "infrared", "gruneisen_parameter": 0.71, "slope_cm-1_per_GPa": 3.1, "kinetic_energy_and_motion": "Se 68%, Ta 32%; stretches Ta–Se"}], "bulk_modulus_GPa": 65, "percent_change_of_axes_for_1_percent_of_volume": {"a": 0.52, "b": 0.27, "c": 0.33}}, "structure": {"cell": {"a": 6.608, "b": 3.427, "c": 9.282, "beta": 104.54}, "sites": [["Ta", "2e", 0.1141, 0.25, 0.1331], ["Ta", "2e", 0.3245, 0.25, 0.5008], ["Se", "2e", 0.5251, 0.25, 0.2953], ["Se", "2e", 0.729, 0.25, 0.0125], ["Se", "2e", 0.9666, 0.25, 0.6579]], "relaxed_in": "r²SCAN", "starting_structure": "a calculated one from the Materials Project"}, "ground_state": {"method": "r²SCAN", "program": "dft", "energy_above_hull_meV_per_atom": 19, "magnetic_order": "none"}, "notes_on_the_results": {"notes": ["If it's really a metal, free electrons largely hide the infrared lines.", "Its harmonic spectrum, by frozen waves, has a mode of 32i cm⁻¹ at q = (1/2, 1/2, 0), so the crystal may distort at 0 K, and all of this is for the undistorted structure.", "The remaining notes are on the crystal's structure and ground state.", "Another structure of this formula, one built by analogy with a form of Nb₂Te₃, in space group C2/m, lies 6 meV per atom below the crystal."]}, "run_times": {"this_property": ["r²SCAN relaxation in a fixed cell, 9 runs (10 atoms, 440 k-points): from 30 s (5 steps) to 56 s (6 steps) on 16 vCPUs (AMD EPYC), summing to 6.1 min.", "r²SCAN DFPT Γ-point phonons with their ground state, 3 runs (10 atoms, 440 k-points): 25 to 32 min each on 16 vCPUs (AMD EPYC), summing to 84 min.", "Together these used 24 vCPU-hours."]}}